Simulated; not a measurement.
{"formula": "MgHgS2", "space_group": "P-4m2", "property": "spin–orbit splittings at the band edges", "method": {"name": "r²SCAN with spin–orbit coupling", "program": "dft", "known_error": "In our tests on 11 semiconductors with no atom heavier than tellurium, r²SCAN's split-off energies were typically 5% under the measured ones (in Carrier and Wei, arXiv:cond-mat/0403409), while its gaps are usually too narrow, and its spin splittings have had only one test against measurement (Sakano et al., arXiv:1205.3005)."}, "notes": ["The bands, and so the gap, were made self-consistent with spin–orbit coupling, with no atom moved.", "Coordinates of k are in the reciprocal axes of the conventional cell.", "The remaining notes are on the crystal's structure and ground state.", "The gap in r²SCAN is typically 20 to 30% too narrow, by our tests."], "structure": {"cell": {"a": 4.121, "c": 5.711}, "sites": [["Mg", "1a", 0, 0, 0], ["Hg", "1c", 0.5, 0.5, 0.5], ["S", "2g", 0, 0.5, 0.233]], "relaxed_in": "r²SCAN", "starting_structure": "a calculated one, made by putting other elements into a structure from the Materials Project or the Crystallography Open Database and relaxing it with the learned potential PET-OMat"}, "values": {"r²SCAN_gap_without_the_coupling_eV": 1.52, "r²SCAN_gap_with_the_coupling_eV": 1.5, "valence_top_at": "near k = (0.01, 0.01, 0)", "conduction_bottom_at": "Γ", "valence_spin_splitting_meV": 12, "valence_spin_splitting_coefficient_α_eV_Å": 0.21, "conduction_spin_splitting_meV": 0, "conduction_spin_splitting_coefficient_α_eV_Å": 0.1}, "ground_state": {"method": "r²SCAN", "program": "dft", "energy_above_hull_meV_per_atom": 37, "magnetic_order": "none"}, "notes_on_the_results": {"notes": ["Without the coupling, the valence edge at Γ has three levels within 277 meV. With it, the second pair of levels there lies 12 meV lower than the first, and the third 292 meV lower. The closest fit to one threefold level has a split-off energy of 20 meV. That doesn't count as a value, since the fit misses one of the levels by 5.5 meV.", "Without the coupling, the conduction edge isn't a threefold level that lies clear of the other bands, so it gets no split-off energy.", "Spins at the valence edge: the band's two branches lie 12 meV apart. The edge lies 0.022 Å⁻¹ from Γ, where time reversal makes them meet, and 1.5 meV higher than the band there. Near Γ they part by 2αk, with a linear coefficient α of 0.21 eV Å across [0 0 1] and next to nothing along it. The two branches carry next to no spin.", "Spins at the conduction edge: the band's two branches lie within 1 meV of each other. Near Γ they part by 2αk, with a linear coefficient α of 0.10 eV Å across [0 0 1] and next to nothing along it. The spins turn the opposite way to k as k goes round the point, in Dresselhaus's pattern. Their component along any one axis makes up at most 50% of their squared length, with each direction of k weighted by its splitting squared. Rashba's pattern makes up 0% of the spins' squared length, with the same weights."]}, "run_times": {"this_property": ["r²SCAN+SOC single point with band energies (4 atoms, 96 k-points, with a search for the band edges over many further k-points): 11 s on 16 vCPUs (AMD EPYC)."]}}